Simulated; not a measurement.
{"formula": "CsAgO", "space_group": "I4/mmm", "property": "point defect", "of": {"defect": "Ag on Cs's site"}, "method": {"name": "r²SCAN+rVV10 supercell at one k-point, searched from several starting structures in PBEsol, corrected for its size, and set against HSE06's band edges", "program": "VASP 6.6.1, with our DFT code for the band edges and the permittivity, and pydefect 0.10.1 for the correction"}, "notes": ["Charges from +2 to −2 were calculated, in a supercell of 48 atoms whose images lie 11.8 Å apart. There, at one mean-value k-point, away from Γ, VASP relaxed 17 defect structures with PBEsol, and then, with r²SCAN+rVV10, the best at each charge that the defect held. A relaxation stops, often at its first step in the second functional, once it is predicted to gain under 4 meV more in the first or 8 meV in the second, and that gain is counted. One that runs out of steps may have up to 50 meV left. The size correction (after Kumagai and Oba) uses a static permittivity of 6.4 to 7.0 by axis.", "Where Ag has a partly filled d or f shell, its levels are less sure, since r²SCAN misplaces such a shell.", "O₂ is taken as no richer than at 1000 K and 1 bar, and all else is at 0 K.", "An electron that might trap itself beside it wasn't sought. Only the nearest neighbours are listed, so longer bonds may be left out. HSE06 often makes so wide a gap too narrow, by a few tenths of an eV or, in the widest, by over 2 eV, so levels may lie further from one edge or both than is given, and one just inside the true gap may be missed. The edges' error also passes into the formation energies of charged states, and of those with a shallow or localised carrier.", "The remaining notes are on the crystal's structure and ground state.", "A measured crystal that otherwise matches it is reported with a distortion to a lower symmetry, which the calculated one lacks.", "r²SCAN+rVV10 puts Cu's and Ag's filled d levels too high, so such a compound's gap is typically 0.8 to 1.5 eV too narrow, and can close."], "caution": "Some of these results are doubtful; see the notes after them.", "values": {"host_band_gap_eV": 2.75, "stable_charges": [0], "further_charges_may_be_stable": true, "transition_levels": [], "formation_energy_with_fermi_level_at_valence_band_top_eV": {"0": 1.47, "-1": 4.3, "-2": 7.07}, "formation_energy_with_fermi_level_in_mid_gap_eV": 1.47, "growth_for_these_energies": {"favours_the_defect": "most", "chemical_potentials_from_elements_at_0_K_eV": {"Ag": 0.0, "Cs": -1.55}, "in_equilibrium_with": ["elemental Ag", "O₂ gas at 1000 K and 1 bar"]}, "opposite_growth": {"chemical_potentials_from_elements_at_0_K_eV": {"Ag": 0.0, "Cs": -1.27}, "in_equilibrium_with": ["solid Cs₃AgO₂ (structure by analogy)"], "adds_to_formation_energy_eV": 0.28}}, "structure": {"cell": {"a": 10.131, "c": 6.129}, "sites": [["Cs", "8i", 0.3036, 0, 0], ["Ag", "8h", 0.3572, 0.3572, 0], ["O", "8j", 0.2144, 0.5, 0]], "relaxed_in": "r²SCAN+rVV10", "starting_structure": "a measured one from the Crystallography Open Database"}, "ground_state": {"method": "r²SCAN+rVV10", "program": "our DFT code", "energy_above_hull_meV_per_atom": 0, "magnetic_order": "none"}, "notes_on_the_results": {"notes": ["Aligned by the mean electrostatic potential, HSE06's valence-band top lies 0.71 eV below r²SCAN+rVV10's, and its conduction-band bottom 0.26 eV above r²SCAN+rVV10's, whose gap is 1.77 eV with the supercell's settings. Unless it is said below, a deep level stays put while those edges move, so its depth changes by that edge's shift.", "No negative state was found to be stable in the gap (though the crossing (0/−1) lies only 0.08 eV inside the conduction band).", "At a charge of 0, it has 2 O at 2.12 Å, where Cs had 4 O at 2.95 to 3.07 Å (of which 2 O are now 3.25 Å away), and 2 O atoms have moved 0.8 to 1.0 Å towards the defect's site. At a charge of +1 the defect has the localised hole. 26% of its orbital is on one O, with 35% in all on three more O and 26% in all on two Ag, up to 5.7 Å away. The first O's 2 bonds to Ag, of 2.03 Å, shorten by 0.03 Å, and its 3 bonds to Cs, of 2.86 to 2.98 Å, lengthen by between 0.05 and 0.08 Å.", "At a charge of −2 it or the atoms near it can rearrange, but the best such structure that was found misses being stable by 0.10 eV where it comes nearest: it has 4 Ag at 2.93 to 3.97 Å, 3 O at 3.16 to 3.47 Å and 3 Cs at 3.46 to 4.05 Å, where Cs had 4 O at 2.95 to 3.07 Å, 1 Ag at 3.76 Å and 1 Cs at 4.16 Å (of which 1 O is now 4.05 Å away), and lies 1.0 Å off the site.", "The following capture's numbers are only for information, and aren't settled, since the energy of one of its two charges isn't. At a charge of +1 the defect can capture an electron from the conduction-band bottom, which frees 2.44 eV. The atoms then move, by 2.6 amu^½ Å in mass-weighted distance, and give 0.30 eV to phonons, so the emission peaks at 2.14 eV. Of that relaxation, 0.17 eV is the correction for the cell's size, mostly for the ions' polarisation beyond it. The motion and its forces are only those within the cell. By the forces that set off that motion, the phonons' mean energy is 52 meV, and so the Huang–Rhys factor is 5.7. That makes the band 0.29 eV wide at half its height in the cold, and 0.33 eV at 300 K. The two states' parabolas cross 3.9 eV up, which is the classical barrier to capture without light. Any error in HSE06's gap passes into these energies.", "At a charge of +1 no opposite charge draws the hole, and the perfect crystal may trap one about as deeply, as it did in about half of our other such cases. So that charge's energy and levels aren't settled. Whether a charge more positive than 0 is stable isn't known, since that turns on an energy that this method can't give.", "These numbers aren't settled, and are only for information. With the Fermi level at the valence-band top, the formation energy came out at 1.17 eV at a charge of +1. A localised carrier's energy is from an orbital of the distorted cell without it, and moves with its band edge from r²SCAN to HSE06. Counted from the valence-band top, the runs put the level (+1/0) at 0.31 eV.", "The remaining notes are on the crystal's structure and ground state.", "The crystal's relaxation began in space group I4/m with 12 atoms in the primitive cell, and ended within 0.03 Å of the higher symmetry of space group I4/mmm.", "Learned potentials relaxed some other structures of this formula and put them higher, and DFT didn't calculate them, so one may still be lower."], "on_the_method": {"known_error": "This sort of defect wasn't checked systematically, but donors' levels deeper than 0.1 eV were 0.4 eV from measured ones on average, and anion vacancies' 0.6 eV; formation energies were 0.5 eV off for Schottky and Frenkel pairs, nearly all in halides, and a like calculation of neutral oxygen vacancies was 0.8 eV off."}}, "run_times": {"this_property": ["Our DFT code, r²SCAN single point, 2 runs (12 atoms): 8 s (32 k-points) and 17 s (160 k-points) on 4 vCPUs (AMD EPYC).", "Our DFT code, r²SCAN single point with band energies, 2 runs (12 atoms, 32 k-points): 7 s (bands at 3 k-points) and 16 s (bands at 34 k-points) on 4 vCPUs (AMD EPYC).", "Our DFT code, HSE06 single point (12 atoms, 45 k-points): 41 s on 16 vCPUs (AMD EPYC).", "Our DFT code, r²SCAN single point with band energies (12 atoms, 81 k-points, bands at 4 k-points): 13 s on 4 vCPUs (AMD EPYC).", "Our DFT code, r²SCAN DFPT Γ-point phonons, permittivity and Born charges with their ground state (12 atoms, 45 k-points, further k-points of its own for the field's response): 34 s on 16 vCPUs (AMD EPYC).", "pydefect, finite-size charge corrections, 24 runs: 2 s each on 4 vCPUs (Intel Xeon), summing to 48 s.", "Its runs, timed or not, include those on the perfect crystal, and any on an element, but not those behind its hull of competing phases."]}}